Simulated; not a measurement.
{"property": "adsorption energy", "adsorbate": "Bi(OtBu)3", "adsorbate_name": "tris(tert-butoxo)bismuth", "adsorbate_formula": "C12H27BiO3", "surface": "bare Cu(111)", "series": ["Adsorption of compounds of Bi on bare Cu(111), changing the ligands", "Adsorption of Bi(OtBu)3 on the metals, nitrides and oxides that meet in selective deposition, changing the surface"], "definition": "The energy of the slab with one adsorbate, less those of the relaxed clean slab and the free adsorbate, so that a negative one means binding. It has no zero-point, thermal or spin–orbit term.", "method": "Plane-wave PAW DFT, with a dipole correction and Gaussian smearing of 0.2 eV, extrapolated to none. r²SCAN+rVV10 relaxed the slabs at a cutoff of 570 eV with a shifted 2×2 mesh, and their energies are single points with a shifted 3×3 mesh. rev-vdW-DF2 and vdW-DF2 each relaxed the lowest structure and its references again, with no search of its own (so a looser form may be lower in it) and with the slab scaled to its own lattice, at 510 eV (570 for vdW-DF2). The free adsorbate is in a box, at Γ with 0.01 eV of smearing, relaxed from a conformer that the learned potential OrbMol chose. The DFT code's cutoffs are the middle of a smooth edge, and its single points have its search for lower electronic states. The slab's runs have no spin.", "slab": "The slab was cut from the bulk crystal, with 4 atomic layers. The lowest 2 are held at the bulk's places. Its pattern was then repeated in a wider cell. Its cell has 108 Cu, and one adsorbate on one side, which is 0.67 per nm².", "search": "The learned potential PET-MAD with D3 and another learned potential proposed poses from 240 starts and 48 further moves. DFT took a few steps in 10 trials, and went on to relax 4. The search was for the whole molecule, and didn't look for its reactions, whose products may lie much lower. Starts were put in contact, so a barrier may lie between the gas and a structure here.", "known_errors": "Against 16 measured energies of NH₃ and small organic molecules on Cu, Ag, Au and Pt, r²SCAN+rVV10 failed our check. It missed them by 0.22 eV on average (31% of their mean), always binding too strongly, and changes between like cases by 0.22 eV (42%). The other methods' errors in the energies were 11% in rev-vdW-DF2, 34% in vdW-DF2 and 55% in RPBE (4 cases). None of those adsorbates had Bi. Against the RPA on its own structures, on Cu, Ru, Mo and TiN, r²SCAN+rVV10 bound molecules more strongly by 0.42 eV on average (44%, in 38 cases), and atoms and radicals by 0.45 eV (12%, in 17). rev-vdW-DF2 did so by 21% and 13%. In 70 random cases, two searches that were at least as thorough as this one differed by over 0.05 eV in five (by up to 1.2 eV, or about 50%), and in a sixth only one of them found a minimum with the molecule whole. So a lower structure is missed in a few per cent or more. In 25 cases, 1.3 to 2 times the area moved the energy by 0.02 eV on average (1%), and 0.19 at most. On ten metallic faces two more held layers moved CO's and O's energies by 0.06 eV on average (2%), and by 0.13 at most.", "adsorption_energy_eV": {"r²SCAN+rVV10": -2.72, "rev-vdW-DF2": -2.14, "vdW-DF2": -1.48}, "agreement": "The 3 functionals agree on the sign. They span 1.24 eV, or 46% of r²SCAN+rVV10's value.", "log10_of_the_desorption_rate_per_s": {"about": "Only an estimate, which takes the binding energy for the barrier. Its prefactor of 1e16 per second is assumed, and could be off by two or three powers of ten. Each 0.1 eV of error in the energy is about another, and r²SCAN+rVV10 mostly binds too strongly, so the true rate is probably higher, and may lie outside the range. A reaction may come first.", "150 °C": {"r²SCAN+rVV10": -16, "range_over_the_functionals": [-16, -2]}, "300 °C": {"r²SCAN+rVV10": -8, "range_over_the_functionals": [-8, 3]}}, "in_r²SCAN+rVV10": {"geometry": {"about": "A bond here is a distance within 0.4 Å of the sum of two covalent radii, or 0.3 Å with H.", "binding": "Its Bi is bonded to 1 Cu of the surface; 3 of its O are each bonded to 1 Cu of the surface.", "bonds_to_the_surface": {"adsorbate Bi (which had bonds to 3 O) to surface Cu": {"ang": [2.53], "bond_index_ICOBI": [0.46]}, "adsorbate O (which had bonds to 1 C and 1 Bi) to surface Cu": {"ang": [2.02, 2.02, 2.02], "bond_index_ICOBI": [0.19, 0.19, 0.19]}}, "height_of_its_lowest_O_over_the_outermost_Cu_ang": 2.2, "its_most_changed_bonds_free_and_adsorbed_ang": {"Bi–O": [[2.052, 2.318], [2.065, 2.318], [2.09, 2.321]]}, "largest_move_in_the_slab_but_for_H_ang": {"Cu": 0.21}, "shortest_distance_to_its_periodic_images_ang": 4.07}, "parts_of_the_energy_eV": {"straining_the_slab": 0.35, "straining_the_adsorbate": 2.67, "between_its_periodic_images_without_the_slab": -0.03, "joining_the_two_in_those_shapes": -5.71}, "rVV10's_term_within_the_whole_eV": -1.27, "bader_charges_e": {"net_on_the_adsorbate's_atoms": -0.62, "at_its_closest_bonds_before_and_after": {"adsorbate Bi (which had bonds to 3 O)": [1.77, 1.3], "adsorbate O (which had bonds to 1 C and 1 Bi)": [-1.14, -1.15], "surface Cu": [-0.03, -0.18]}}, "dipole_of_the_free_adsorbate_debye": 2.36, "work_function_clean_and_covered_eV": [4.94, 3.65], "d_band_centre_of_the_clean_site_from_the_fermi_level_eV": {"Cu": -2.6}, "other_relaxed_structures": [{"binding": "Its Bi is bonded to 1 Cu of the surface; 3 of its O are each bonded to 1 Cu of the surface.", "closest_bonds": ["adsorbate Bi (which had bonds to 3 O) to surface Cu, 2.53 Å", "adsorbate O (which had bonds to 1 C and 1 Bi) to surface Cu, 1.99 Å"], "energy_from_the_same_zero_eV": -2.68}], "structure": {"about": "In Å, from the slab's nearest atom, with z along the outward normal.", "cell_ang": [[13.081, 0.0, 0.0], [-6.541, 11.329, 0.0], [0.0, 0.0, 30.0]], "adsorbate": ["Bi 2.22 1.27 2.19", "C 6.37 -0.53 2.89", "C 4.86 -0.57 3.09", "C 4.36 -2.01 3.11", "C 4.52 0.12 4.41", "O 4.23 0.13 2.01", "H 6.72 0.50 2.77", "H 6.89 -1.00 3.73", "H 6.65 -1.09 1.99", "H 4.80 -2.58 3.94", "H 3.27 -2.04 3.20", "H 4.63 -2.52 2.18", "H 5.05 -0.35 5.24", "H 4.81 1.18 4.37", "H 3.45 0.06 4.62", "C -1.48 -1.38 2.86", "C -0.69 -0.09 3.09", "C 0.10 -0.22 4.39", "C -1.64 1.10 3.16", "O 0.22 0.10 2.00", "H -2.12 -1.29 1.97", "H -0.80 -2.22 2.71", "H -2.13 -1.60 3.71", "H 0.83 -1.03 4.31", "H -0.57 -0.44 5.22", "H 0.62 0.71 4.63", "H -1.07 2.03 3.28", "H -2.34 1.01 3.99", "H -2.22 1.18 2.23", "C 1.82 5.79 2.88", "C 2.53 4.46 3.09", "C 4.04 4.66 3.14", "C 2.03 3.84 4.40", "O 2.21 3.58 2.01", "H 2.21 6.29 1.98", "H 1.98 6.47 3.72", "H 0.74 5.64 2.74", "H 4.39 5.13 2.21", "H 4.55 3.70 3.25", "H 4.33 5.31 3.97", "H 2.57 2.92 4.63", "H 0.96 3.63 4.33", "H 2.19 4.53 5.23"], "nearest_atoms_of_the_slab": ["Cu 0.00 0.00 0.00", "Cu 2.23 3.83 0.00", "Cu 4.43 -0.02 0.00", "Cu -2.17 -1.26 -0.23", "Cu 2.22 6.33 -0.23", "Cu 6.60 -1.27 -0.23", "Cu 4.40 -2.54 -0.22", "Cu 4.42 5.06 -0.22", "Cu -2.17 1.28 -0.22", "Cu 2.22 1.27 -0.34", "Cu 0.04 -2.54 -0.22", "Cu 6.61 1.29 -0.22", "Cu 0.01 5.06 -0.22", "Cu 8.76 0.01 -0.23", "Cu 2.21 -1.28 -0.23", "Cu 0.02 2.55 -0.23", "Cu 4.43 2.53 -0.23", "Cu -2.14 -3.77 -0.23", "Cu 6.58 -3.77 -0.23", "Cu -4.32 -2.51 -0.23", "Cu 4.39 -5.03 -0.21", "Cu 6.59 6.30 -0.21", "Cu -4.32 2.54 -0.21", "Cu 6.59 3.79 -0.21", "Cu -2.15 3.79 -0.21", "Cu 2.22 -3.78 -0.21"]}}, "as_the_other_functionals_relaxed_it": {"rev-vdW-DF2": {"lattice_longer_by_percent": 1.3, "bond_from_its_Bi_to_Cu_ang": 2.56}, "vdW-DF2": {"lattice_longer_by_percent": 5.4, "bond_from_its_Bi_to_Cu_ang": 2.65}}, "orbital_levels_from_the_vacuum_eV": {"about": "An empty level within 1.2 eV of the vacuum is left out.", "r²SCAN+rVV10": {"free_adsorbate": {"highest_filled": -5.92}}}, "runs_below": "They are those on the slab with its adsorbate, and any that ran out of memory. The references' had like inputs, and are left out with their warnings. The first steps were stopped after six on purpose, which the DFT code can call a failure.", "run_times": ["relaxations with a learned potential, and not DFT (151 atoms): 49 s on one shared H100.", "search for poses with the learned potential PET-MAD-S 1.6.0 and D3 (151 atoms): 1,763 s on 16 vCPUs (Intel Xeon).", "r²SCAN+rVV10 first steps from several poses in the DFT code, 3 runs (151 atoms): 1,826 to 3,804 s each on 8 vCPUs (AMD EPYC).", "r²SCAN+rVV10 relaxation, 4 runs (151 atoms): 340 to 1,914 s each on 8 vCPUs (AMD EPYC).", "r²SCAN+rVV10 single point, 3 runs (151 atoms): 612 to 1,322 s each on 16 vCPUs (AMD EPYC).", "rev-vdW-DF2 relaxation (151 atoms): 760 s on 8 vCPUs (AMD EPYC).", "rev-vdW-DF2 single point (151 atoms): 73 s on 32 vCPUs (AMD EPYC).", "run in the DFT code that needed more memory: 125 s on 8 vCPUs (AMD EPYC).", "vdW-DF2 relaxation (151 atoms): 478 s on 16 vCPUs (AMD EPYC).", "vdW-DF2 single point (151 atoms): 103 s on 32 vCPUs (AMD EPYC)."]}